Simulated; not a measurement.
{"formula": "AgCuCdSiTe4", "space_group": "I-4", "property": "point defect", "of": {"defect": "Li on Cd's site"}, "method": {"name": "HSE06 supercell at one k-point, with the atoms held where r²SCAN+rVV10 left them after a search in PBEsol, and corrected for its size", "program": "VASP 6.6.1, with our DFT code for the band gap and the permittivities, and pydefect 0.10.1 for the correction", "known_error": "Only two deep acceptors' levels were checked, which were 0.06 and 0.13 eV deeper than measured."}, "notes": ["Charges from +1 to −1 were calculated, in a supercell of 48 atoms whose images lie 11.5 Å apart. There, at one mean-value k-point, away from Γ, VASP relaxed six defect structures with PBEsol, and then, with r²SCAN+rVV10, the best at each charge that the defect held. A relaxation stops, often at its first step in the second functional, once it is predicted to gain under 4 meV more in the first or 8 meV in the second, and that gain is counted. One that runs out of steps may have up to 50 meV left. The size correction (after Kumagai and Oba) uses a static permittivity of 11.9 to 12.7 by axis.", "Only the nearest neighbours are listed, so longer bonds may be left out.", "A shallow level's depth isn't the hybrid's own, since the model takes its mass and permittivity from the study in r²SCAN.", "The remaining notes are on the crystal's structure and ground state.", "r²SCAN+rVV10 puts Cu's and Ag's filled d levels too high, so such a compound's gap is typically 0.6 to 1.1 eV too narrow, and can close.", "With spin–orbit coupling a gap in r²SCAN+rVV10 is usually too narrow, so it needn't be nearer the real one than the gap without."], "caution": "Some of these results are doubtful; see the notes after them.", "values": {"host_band_gap_eV": 1.16, "stable_charges": [0, -1], "transition_levels": [{"charges": "0/-1", "above_valence_band_eV": 0.04, "below_conduction_band_eV": 1.13, "kind": "shallow acceptor"}]}, "structure": {"cell": {"a": 6.231, "c": 12.021}, "sites": [["Ag", "2a", 0, 0, 0], ["Cu", "2b", 0, 0, 0.5], ["Cd", "2c", 0, 0.5, 0.25], ["Si", "2d", 0, 0.5, 0.75], ["Te", "8g", 0.2151, 0.2581, 0.6214]], "relaxed_in": "r²SCAN+rVV10", "starting_structure": "a calculated one from the Open Quantum Materials Database"}, "ground_state": {"method": "r²SCAN+rVV10", "program": "our DFT code", "energy_above_hull_meV_per_atom": 12, "magnetic_order": "none"}, "notes_on_the_results": {"notes": ["VASP then ran HSE06 on two of the defect's structures and on the perfect cell, with the atoms held. Those are the states that were stable in r²SCAN or might become so, and the hybrid hasn't tested any other charge. The valence-band top is the perfect cell's highest level, moved by r²SCAN's step from its k-point to the true top, and the gap of 1.2 eV is HSE06's by our DFT code. These values leave out spin–orbit coupling, which narrows the ground state's gap by 0.18 eV.", "As the Fermi level rises through the gap, the defect's charge goes from 0 to −1. (0/−1) is shallow: no deeper state of its hole was found, and a hydrogen-like model with a calculated band mass of 0.41 free-electron masses binds it by roughly 0.037 eV. No positive state was found to be stable in the gap.", "Counting from the valence-band top, the study from r²SCAN+rVV10's energies, in the same gap, has (0/−1) shallow, about 0.037 eV from the valence-band top by a hydrogen-like model.", "At a charge of −1, it has 4 Te at 2.79 Å, where Cd had 4 Te at 2.85 Å.", "In HSE06 some of the charge is in a band at a charge of 0, so that state is left out.", "These further numbers aren't settled. A state at a charge of 0 isn't counted, since some of the charge is in a band. If it is counted, then by HSE06's own states, at 0 and −1, (0/−1) lies 0.11 eV above the valence-band top. The energy of so spread a hole depends on the cell. At its one k-point, the perfect crystal's highest filled level lies 0.12 eV below the valence-band top, and the hole gains up to 0.09 eV by exchange with itself."]}, "run_times": {"this_property": ["Our DFT code, r²SCAN single point, 2 runs (8 atoms): 13 s (36 k-points) and 16 s (200 k-points) on 4 vCPUs.", "Our DFT code, r²SCAN single point with band energies, 3 runs (8 atoms): from 21 s (5×5×5 k-mesh, bands at 3 k-points) to 62 s (5×5×5 k-mesh, bands at 87 k-points) on 4 vCPUs (Intel Xeon), summing to 1.8 min.", "Our DFT code, HSE06 single point with band energies (8 atoms, 75 k-points, bands at 1 k-point): 65 s on 16 vCPUs (AMD EPYC).", "Our DFT code, HSE06 single point (8 atoms, 75 k-points): 52 s on 16 vCPUs (AMD EPYC).", "Our DFT code, r²SCAN DFPT Γ-point phonons, permittivity and Born charges with their ground state (8 atoms, 200 k-points, further k-points of its own for the field's response): 1.9 min on 16 vCPUs (AMD EPYC).", "pydefect, finite-size charge corrections, 6 runs: 2 to 3 s each on 4 vCPUs, summing to 15 s.", "Its runs, timed or not, include those on the perfect crystal, and the semilocal search for the defect's structures."]}}